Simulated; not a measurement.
{"material": "amorphous Nb₀.₈B₀.₂O₂.₃ on GaN", "family": "amorphous insulators on GaN and silicon carbide", "design": {"channel": "GaN", "host": "Nb", "guest": "B", "share": 0.2, "nitrogen": 0}, "what": "one periodic stack of amorphous Nb₀.₈B₀.₂O₂.₃ and GaN(0001), with two interfaces", "formula": "Ga120Nb27B7H18N120O87", "method": "Quenched from the melt with the learned potential PET-MAD, and partly relaxed in r²SCAN with the channel's inner planes held. The barriers use this stack's line-up, HSE06 edges for the channel, and dielectric-dependent PBE0 edges for the vibrating glass. The channel is two mirrored halves, whose backs are capped with hydrogen and face each other across a gap.", "check_against_measurements": {"summary": "Barriers for holes were compared with 18 photoemission values from three groups, mostly of simple oxides on GaN. A change of insulator within one group's values was 0.63 eV off, against 1.03 eV for predicting no change, but among the metal oxides alone it was hardly better than predicting no change. Barriers for electrons failed the same check (1.6 eV off, no better than no change), and oxynitrides, the interface's own dipole and the other properties are unchecked.", "properties": {"barrier for holes": {"bar": "missed, with an error in a change of 0.63 eV, where 0.5 was allowed and predicting no change gives 1.03", "least_change_taken_as_resolved": "0.65 eV"}}, "failed": {"barrier for electrons": "an error in a change of 1.63 eV, against a bar of 0.50 and 1.60 for predicting no change"}}, "known_limit": "Against 12 measured cases on GaN and SiC, ten of this method's conduction edges were within about 0.8 eV, as often high as low. MgO's was about 3 eV too low, and that of an oxide of Al and Ti 1.5 eV too high. So a change in the barrier for electrons between insulators was no better than predicting none.", "caveats": ["By our own rule, a cell is partly crystallised if its cations' strongest Bragg peak is over half a perfect crystal's. Glassy ones have 0.15 to 0.4 of it, and some lie between.", "The hybrid's gaps of these glasses can miss those of real films by about 2 eV either way. Silica's is 9.9 eV against a measured 8.9 (Afanas'ev and Stesmans, 2000), and MgO's barriers on GaN are 2.3 eV for holes and 0.1 for electrons, against a measured 1.2 and 2.8 (Supardan and colleagues, 2019)."], "quench_ps": 13.8, "partly_crystallised": false, "strongest_bragg_peak_of_the_cations": 0.239, "barriers_ev": {"electrons": 0.8, "holes": 1.175}, "r2scan_gap_at_one_k_point_ev": 2.401, "largest_force_left_ev_angstrom": 0.133, "structure_from_learned_potential": {"lattice_angstrom": [[9.567, 5.524, 0.0], [-9.567, 5.524, 0.0], [0.0, 0.0, 51.654]], "sites_fractional": [["Ga", 0.0046, 0.4999, 0.5435], ["Ga", 0.1642, 0.8354, 0.5436], ["Ga", 0.0013, 0.0074, 0.544], ["Ga", 0.1609, 0.3328, 0.5399], ["Ga", 0.3401, 0.6693, 0.5453], ["Ga", 0.335, 0.1646, 0.5379], ["Ga", 0.4893, 0.4896, 0.5434], ["Ga", 0.6665, 0.8357, 0.5436], ["Ga", 0.4892, 0.9932, 0.5429], ["Ga", 0.6656, 0.3379, 0.5433], ["Ga", 0.832, 0.6686, 0.5425], ["Ga", 0.8277, 0.1681, 0.5448], ["N", 0.1713, 0.6692, 0.5323], ["N", 0.3276, 0.9937, 0.5285], ["N", 0.1674, 0.1691, 0.5297], ["N", 0.3293, 0.4994, 0.5308], ["N", 0.5013, 0.8328, 0.5304], ["N", 0.5021, 0.335, 0.5288], ["N", 0.6588, 0.6625, 0.532], ["N", 0.8325, 0.0033, 0.5318], ["N", 0.6586, 0.1649, 0.5325], ["N", 0.8383, 0.5026, 0.5314], ["N", 0.9975, 0.838, 0.5315], ["N", 0.9933, 0.3305, 0.5298], ["Ga", 0.1682, 0.6673, 0.4938], ["Ga", 0.3327, 0.9979, 0.4918], ["Ga", 0.166, 0.1665, 0.4921], ["Ga", 0.3335, 0.5009, 0.4929], ["Ga", 0.4999, 0.8327, 0.4931], ["Ga", 0.5014, 0.3347, 0.4919], ["Ga", 0.6651, 0.6662, 0.4935], ["Ga", 0.8332, 0.0008, 0.4936], ["Ga", 0.6654, 0.1662, 0.4938], ["Ga", 0.8344, 0.5002, 0.4932], ["Ga", 0.0003, 0.8345, 0.4933], ["Ga", 0.9982, 0.3329, 0.4925], ["N", 0.0, 0.5, 0.4805], ["N", 0.1667, 0.8333, 0.4805], ["N", 0.0, 0.0, 0.4805], ["N", 0.1667, 0.3333, 0.4805], ["N", 0.3333, 0.6667, 0.4805], ["N", 0.3333, 0.1667, 0.4805], ["N", 0.5, 0.5, 0.4805], ["N", 0.6667, 0.8333, 0.4805], ["N", 0.5, 0.0, 0.4805], ["N", 0.6667, 0.3333, 0.4805], ["N", 0.8333, 0.6667, 0.4805], ["N", 0.8333, 0.1667, 0.4805], ["Ga", 0.0, 0.5, 0.4426], ["Ga", 0.1667, 0.8333, 0.4426], ["Ga", 0.0, 0.0, 0.4426], ["Ga", 0.1667, 0.3333, 0.4426], ["Ga", 0.3333, 0.6667, 0.4426], ["Ga", 0.3333, 0.1667, 0.4426], ["Ga", 0.5, 0.5, 0.4426], ["Ga", 0.6667, 0.8333, 0.4426], ["Ga", 0.5, 0.0, 0.4426], ["Ga", 0.6667, 0.3333, 0.4426], ["Ga", 0.8333, 0.6667, 0.4426], ["Ga", 0.8333, 0.1667, 0.4426], ["N", 0.1667, 0.6667, 0.4302], ["N", 0.3333, 1.0, 0.4302], ["N", 0.1667, 0.1667, 0.4302], ["N", 0.3333, 0.5, 0.4302], ["N", 0.5, 0.8333, 0.4302], ["N", 0.5, 0.3333, 0.4302], ["N", 0.6667, 0.6667, 0.4302], ["N", 0.8333, 1.0, 0.4302], ["N", 0.6667, 0.1667, 0.4302], ["N", 0.8333, 0.5, 0.4302], ["N", 0.0, 0.8333, 0.4302], ["N", 1.0, 0.3333, 0.4302], ["Ga", 0.1667, 0.6667, 0.3923], ["Ga", 0.3333, 1.0, 0.3923], ["Ga", 0.1667, 0.1667, 0.3923], ["Ga", 0.3333, 0.5, 0.3923], ["Ga", 0.5, 0.8333, 0.3923], ["Ga", 0.5, 0.3333, 0.3923], ["Ga", 0.6667, 0.6667, 0.3923], ["Ga", 0.8333, 1.0, 0.3923], ["Ga", 0.6667, 0.1667, 0.3923], ["Ga", 0.8333, 0.5, 0.3923], ["Ga", 0.0, 0.8333, 0.3923], ["Ga", 1.0, 0.3333, 0.3923], ["N", 0.0, 0.5, 0.3799], ["N", 0.1667, 0.8333, 0.3799], ["N", 0.0, 0.0, 0.3799], ["N", 0.1667, 0.3333, 0.3799], ["N", 0.3333, 0.6667, 0.3799], ["N", 0.3333, 0.1667, 0.3799], ["N", 0.5, 0.5, 0.3799], ["N", 0.6667, 0.8333, 0.3799], ["N", 0.5, 0.0, 0.3799], ["N", 0.6667, 0.3333, 0.3799], ["N", 0.8333, 0.6667, 0.3799], ["N", 0.8333, 0.1667, 0.3799], ["Ga", 0.0, 0.5, 0.3421], ["Ga", 0.1667, 0.8333, 0.3421], ["Ga", 0.0, 0.0, 0.3421], ["Ga", 0.1667, 0.3333, 0.3421], ["Ga", 0.3333, 0.6667, 0.3421], ["Ga", 0.3333, 0.1667, 0.3421], ["Ga", 0.5, 0.5, 0.3421], ["Ga", 0.6667, 0.8333, 0.3421], ["Ga", 0.5, 0.0, 0.3421], ["Ga", 0.6667, 0.3333, 0.3421], ["Ga", 0.8333, 0.6667, 0.3421], ["Ga", 0.8333, 0.1667, 0.3421], ["N", 0.1667, 0.6667, 0.3297], ["N", 0.3333, 1.0, 0.3297], ["N", 0.1667, 0.1667, 0.3297], ["N", 0.3333, 0.5, 0.3297], ["N", 0.5, 0.8333, 0.3297], ["N", 0.5, 0.3333, 0.3297], ["N", 0.6667, 0.6667, 0.3297], ["N", 0.8333, 1.0, 0.3297], ["N", 0.6667, 0.1667, 0.3297], ["N", 0.8333, 0.5, 0.3297], ["N", 0.0, 0.8333, 0.3297], ["N", 1.0, 0.3333, 0.3297], ["H", 0.3333, 1.0, 0.3099], ["H", 0.1667, 0.1667, 0.3099], ["H", 0.3333, 0.5, 0.3099], ["H", 0.5, 0.8333, 0.3099], ["H", 0.6667, 0.6667, 0.3099], ["H", 0.6667, 0.1667, 0.3099], ["H", 0.8333, 0.5, 0.3099], ["H", 0.0, 0.8333, 0.3099], ["H", 1.0, 0.3333, 0.3099], ["Ga", 0.0024, 0.5029, 0.0011], ["Ga", 0.1729, 0.8437, 0.9993], ["Ga", 0.9956, 0.9991, 0.0006], ["Ga", 0.1668, 0.334, 0.0003], ["Ga", 0.3322, 0.6665, 0.9986], ["Ga", 0.3358, 0.169, 0.0011], ["Ga", 0.5002, 0.5022, 0.0006], ["Ga", 0.6694, 0.8383, 0.9999], ["Ga", 0.5006, 0.9967, 0.0011], ["Ga", 0.6699, 0.3421, 0.9985], ["Ga", 0.8349, 0.671, 0.0009], ["Ga", 0.8426, 0.1726, 0.0018], ["N", 0.1687, 0.6745, 0.0115], ["N", 0.3386, 0.0052, 0.0131], ["N", 0.1649, 0.1653, 0.012], ["N", 0.334, 0.5015, 0.0127], ["N", 0.4998, 0.829, 0.0128], ["N", 0.5026, 0.336, 0.0127], ["N", 0.667, 0.6696, 0.0121], ["N", 0.8328, 0.0007, 0.0142], ["N", 0.6697, 0.1713, 0.0103], ["N", 0.8362, 0.5045, 0.0125], ["N", 0.0032, 0.8357, 0.0126], ["N", 0.0059, 0.34, 0.0141], ["Ga", 0.1675, 0.6682, 0.0497], ["Ga", 0.3336, 0.0004, 0.0505], ["Ga", 0.166, 0.1665, 0.05], ["Ga", 0.3335, 0.5006, 0.0501], ["Ga", 0.4998, 0.8317, 0.0502], ["Ga", 0.5007, 0.3339, 0.0502], ["Ga", 0.6665, 0.6673, 0.0501], ["Ga", 0.8332, 0.9994, 0.0509], ["Ga", 0.6671, 0.1678, 0.0496], ["Ga", 0.8337, 0.5005, 0.0502], ["Ga", 0.0009, 0.8337, 0.0502], ["Ga", 0.0014, 0.3344, 0.051], ["N", 0.0, 0.5, 0.0627], ["N", 0.1667, 0.8333, 0.0627], ["N", 0.0, 0.0, 0.0627], ["N", 0.1667, 0.3333, 0.0627], ["N", 0.3333, 0.6667, 0.0627], ["N", 0.3333, 0.1667, 0.0627], ["N", 0.5, 0.5, 0.0627], ["N", 0.6667, 0.8333, 0.0627], ["N", 0.5, 0.0, 0.0627], ["N", 0.6667, 0.3333, 0.0627], ["N", 0.8333, 0.6667, 0.0627], ["N", 0.8333, 0.1667, 0.0627], ["Ga", 0.0, 0.5, 0.1006], ["Ga", 0.1667, 0.8333, 0.1006], ["Ga", 0.0, 0.0, 0.1006], ["Ga", 0.1667, 0.3333, 0.1006], ["Ga", 0.3333, 0.6667, 0.1006], ["Ga", 0.3333, 0.1667, 0.1006], ["Ga", 0.5, 0.5, 0.1006], ["Ga", 0.6667, 0.8333, 0.1006], ["Ga", 0.5, 0.0, 0.1006], ["Ga", 0.6667, 0.3333, 0.1006], ["Ga", 0.8333, 0.6667, 0.1006], ["Ga", 0.8333, 0.1667, 0.1006], ["N", 0.1667, 0.6667, 0.113], ["N", 0.3333, 1.0, 0.113], ["N", 0.1667, 0.1667, 0.113], ["N", 0.3333, 0.5, 0.113], ["N", 0.5, 0.8333, 0.113], ["N", 0.5, 0.3333, 0.113], ["N", 0.6667, 0.6667, 0.113], ["N", 0.8333, 1.0, 0.113], ["N", 0.6667, 0.1667, 0.113], ["N", 0.8333, 0.5, 0.113], ["N", 0.0, 0.8333, 0.113], ["N", 1.0, 0.3333, 0.113], ["Ga", 0.1667, 0.6667, 0.1508], ["Ga", 0.3333, 1.0, 0.1508], ["Ga", 0.1667, 0.1667, 0.1508], ["Ga", 0.3333, 0.5, 0.1508], ["Ga", 0.5, 0.8333, 0.1508], ["Ga", 0.5, 0.3333, 0.1508], ["Ga", 0.6667, 0.6667, 0.1508], ["Ga", 0.8333, 1.0, 0.1508], ["Ga", 0.6667, 0.1667, 0.1508], ["Ga", 0.8333, 0.5, 0.1508], ["Ga", 0.0, 0.8333, 0.1508], ["Ga", 1.0, 0.3333, 0.1508], ["N", 0.0, 0.5, 0.1632], ["N", 0.1667, 0.8333, 0.1632], ["N", 0.0, 0.0, 0.1632], ["N", 0.1667, 0.3333, 0.1632], ["N", 0.3333, 0.6667, 0.1632], ["N", 0.3333, 0.1667, 0.1632], ["N", 0.5, 0.5, 0.1632], ["N", 0.6667, 0.8333, 0.1632], ["N", 0.5, 0.0, 0.1632], ["N", 0.6667, 0.3333, 0.1632], ["N", 0.8333, 0.6667, 0.1632], ["N", 0.8333, 0.1667, 0.1632], ["Ga", 0.0, 0.5, 0.2011], ["Ga", 0.1667, 0.8333, 0.2011], ["Ga", 0.0, 0.0, 0.2011], ["Ga", 0.1667, 0.3333, 0.2011], ["Ga", 0.3333, 0.6667, 0.2011], ["Ga", 0.3333, 0.1667, 0.2011], ["Ga", 0.5, 0.5, 0.2011], ["Ga", 0.6667, 0.8333, 0.2011], ["Ga", 0.5, 0.0, 0.2011], ["Ga", 0.6667, 0.3333, 0.2011], ["Ga", 0.8333, 0.6667, 0.2011], ["Ga", 0.8333, 0.1667, 0.2011], ["N", 0.1667, 0.6667, 0.2135], ["N", 0.3333, 1.0, 0.2135], ["N", 0.1667, 0.1667, 0.2135], ["N", 0.3333, 0.5, 0.2135], ["N", 0.5, 0.8333, 0.2135], ["N", 0.5, 0.3333, 0.2135], ["N", 0.6667, 0.6667, 0.2135], ["N", 0.8333, 1.0, 0.2135], ["N", 0.6667, 0.1667, 0.2135], ["N", 0.8333, 0.5, 0.2135], ["N", 0.0, 0.8333, 0.2135], ["N", 1.0, 0.3333, 0.2135], ["H", 0.3333, 1.0, 0.2333], ["H", 0.1667, 0.1667, 0.2333], ["H", 0.3333, 0.5, 0.2333], ["H", 0.5, 0.8333, 0.2333], ["H", 0.6667, 0.6667, 0.2333], ["H", 0.6667, 0.1667, 0.2333], ["H", 0.8333, 0.5, 0.2333], ["H", 0.0, 0.8333, 0.2333], ["H", 1.0, 0.3333, 0.2333], ["Nb", 0.8477, 0.6109, 0.8447], ["Nb", 0.1712, 0.6661, 0.8111], ["O", 0.1772, 0.838, 0.8183], ["O", 0.0599, 0.562, 0.7827], ["O", 0.5933, 0.6087, 0.6109], ["O", 0.9244, 0.1729, 0.9706], ["O", 0.2204, 0.1674, 0.9224], ["O", 0.2862, 0.8089, 0.7321], ["O", 0.8327, 0.5644, 0.92], ["O", 0.7055, 0.4817, 0.8602], ["O", 0.4977, 0.4912, 0.9646], ["Nb", 0.5185, 0.9725, 0.9353], ["O", 0.1711, 0.0467, 0.8111], ["Nb", 0.5409, 0.8907, 0.6589], ["O", 0.9323, 0.2914, 0.6872], ["O", 0.6935, 0.8803, 0.9647], ["Nb", 0.865, 0.4552, 0.795], ["O", 0.8399, 0.2153, 0.5791], ["O", 0.6684, 0.8575, 0.5798], ["O", 0.6749, 0.9561, 0.9154], ["O", 0.9862, 0.6812, 0.8739], ["O", 0.6858, 0.4077, 0.9648], ["Nb", 0.5723, 0.1689, 0.636], ["O", 0.3399, 0.7765, 0.7883], ["O", 0.3069, 0.4702, 0.9223], ["Nb", 0.7076, 0.8379, 0.8311], ["O", 0.7905, 0.5588, 0.8061], ["B", 0.1939, 0.9447, 0.8016], ["O", 0.4368, 0.412, 0.5773], ["O", 0.9971, 0.4651, 0.9661], ["O", 0.3868, 0.7458, 0.6783], ["O", 0.9343, 0.0502, 0.9169], ["Nb", 0.8329, 0.1479, 0.815], ["O", 0.1568, 0.8453, 0.5792], ["O", 0.6777, 0.0058, 0.8307], ["Nb", 0.0206, 0.6983, 0.9082], ["O", 0.2937, 0.3276, 0.8319], ["O", 0.697, 0.1206, 0.9471], ["B", 0.9268, 0.8283, 0.9539], ["O", 0.5092, 0.3836, 0.9224], ["O", 0.206, 0.2165, 0.6085], ["O", 0.3387, 0.1885, 0.9654], ["O", 0.8573, 0.5764, 0.6241], ["O", 0.6371, 0.8194, 0.8692], ["O", 0.9902, 0.8367, 0.9308], ["O", 0.0378, 0.2679, 0.8193], ["Nb", 0.6699, 0.5181, 0.9392], ["O", 0.4944, 0.1168, 0.7669], ["O", 0.0338, 0.3265, 0.9203], ["O", 0.048, 0.4942, 0.5785], ["O", 0.8033, 0.3051, 0.8182], ["O", 0.9046, 0.0127, 0.8228], ["O", 0.1514, 0.7019, 0.6206], ["B", 0.3076, 0.4771, 0.8962], ["O", 0.1445, 0.7854, 0.6837], ["Nb", 0.2264, 0.0033, 0.9339], ["Nb", 0.3772, 0.9052, 0.7624], ["O", 0.6661, 0.3847, 0.5778], ["O", 0.1114, 0.5142, 0.7016], ["O", 0.0305, 0.0672, 0.5782], ["Nb", 0.3562, 0.5049, 0.8459], ["O", 0.7676, 0.3537, 0.766], ["O", 0.2121, 0.3826, 0.8796], ["O", 0.233, 0.9422, 0.7769], ["Nb", 0.3, 0.8828, 0.6026], ["O", 0.0971, 0.1165, 0.8654], ["O", 0.3657, 0.0648, 0.6173], ["O", 0.8198, 0.3328, 0.6169], ["O", 0.1243, 0.3173, 0.5772], ["O", 0.451, 0.9243, 0.9681], ["O", 0.6601, 0.2767, 0.6689], ["O", 0.4191, 0.9138, 0.5751], ["O", 0.2011, 0.3501, 0.9645], ["O", 0.8334, 0.7005, 0.9648], ["O", 0.8307, 0.7688, 0.8421], ["O", 0.8967, 0.1945, 0.872], ["Nb", 0.5374, 0.7452, 0.6035], ["O", 0.0072, 0.4926, 0.6609], ["Nb", 0.3426, 0.3332, 0.9442], ["O", 0.8152, 0.6684, 0.5779], ["O", 0.282, 0.6208, 0.9645], ["Nb", 0.7355, 0.1764, 0.6843], ["B", 0.1126, 0.1903, 0.5889], ["O", 0.4551, 0.0121, 0.6569], ["Nb", 0.7102, 0.5329, 0.6014], ["O", 0.531, 0.6096, 0.8364], ["B", 0.7661, 0.2277, 0.5987], ["Nb", 0.1359, 0.4865, 0.9439], ["Nb", 0.6669, 0.1497, 0.7556], ["Nb", 0.2319, 0.7162, 0.6989], ["O", 0.998, 0.5668, 0.8295], ["O", 0.7029, 0.0971, 0.6482], ["O", 0.5427, 0.3291, 0.6241], ["Nb", 0.5767, 0.7683, 0.902], ["O", 0.4197, 0.065, 0.9265], ["O", 0.2674, 0.5977, 0.8315], ["O", 0.6498, 0.6763, 0.9211], ["O", 0.3619, 0.1424, 0.5721], ["O", 0.1906, 0.8814, 0.9061], ["O", 0.4156, 0.586, 0.8831], ["O", 0.6942, 0.1933, 0.7204], ["B", 0.0178, 0.4319, 0.6834], ["Nb", 0.1085, 0.1497, 0.8308], ["O", 0.5619, 0.9477, 0.7524], ["O", 0.0943, 0.4141, 0.6163], ["Nb", 0.0229, 0.2024, 0.8927], ["O", 0.7976, 0.1332, 0.7793], ["O", 0.6505, 0.7894, 0.8001], ["Nb", 0.8215, 0.0403, 0.9458], ["O", 0.4282, 0.793, 0.9171], ["O", 0.6481, 0.9767, 0.69], ["O", 0.3903, 0.6496, 0.5795], ["O", 0.1142, 0.6065, 0.9189], ["O", 0.6248, 0.8122, 0.6402], ["B", 0.0865, 0.4073, 0.5903], ["O", 0.6251, 0.1319, 0.6027], ["Nb", 0.39, 0.2599, 0.5988], ["O", 0.1886, 0.8999, 0.9647], ["O", 0.4295, 0.8247, 0.6214], ["O", 0.9623, 0.9556, 0.965], ["Nb", 0.0027, 0.5229, 0.6255]]}, "structure_after_r2scan": {"lattice_angstrom": [[9.567, 5.524, 0.0], [-9.567, 5.524, 0.0], [0.0, 0.0, 51.654]], "sites_fractional": [["Ga", 0.0072, 0.4992, 0.5436], ["Ga", 0.1669, 0.835, 0.5437], ["Ga", 0.0033, 0.0072, 0.5442], ["Ga", 0.1625, 0.3317, 0.5399], ["Ga", 0.3422, 0.668, 0.5453], ["Ga", 0.3375, 0.1645, 0.5383], ["Ga", 0.4923, 0.4897, 0.544], ["Ga", 0.6681, 0.8347, 0.5435], ["Ga", 0.4916, 0.993, 0.543], ["Ga", 0.6684, 0.3375, 0.5437], ["Ga", 0.8332, 0.6677, 0.5424], ["Ga", 0.8289, 0.1672, 0.5448], ["N", 0.1735, 0.6691, 0.5321], ["N", 0.33, 0.9938, 0.5286], ["N", 0.1697, 0.1685, 0.5297], ["N", 0.3317, 0.498, 0.5309], ["N", 0.5029, 0.8323, 0.5305], ["N", 0.5046, 0.3351, 0.5292], ["N", 0.6606, 0.6621, 0.5318], ["N", 0.8345, 0.0029, 0.5318], ["N", 0.6606, 0.1648, 0.5323], ["N", 0.8408, 0.5025, 0.5314], ["N", 0.9997, 0.8377, 0.5317], ["N", 0.9951, 0.3296, 0.5298], ["Ga", 0.1685, 0.6674, 0.4938], ["Ga", 0.333, 0.9979, 0.4919], ["Ga", 0.1664, 0.1664, 0.4922], ["Ga", 0.334, 0.5008, 0.493], ["Ga", 0.5001, 0.8328, 0.4931], ["Ga", 0.5018, 0.3348, 0.4922], ["Ga", 0.6651, 0.666, 0.4935], ["Ga", 0.8335, 0.0008, 0.4936], ["Ga", 0.6655, 0.1663, 0.4938], ["Ga", 0.8347, 0.5002, 0.4933], ["Ga", 0.0006, 0.8345, 0.4935], ["Ga", 0.9983, 0.3328, 0.4925], ["N", 0.0, 0.5, 0.4805], ["N", 0.1667, 0.8333, 0.4805], ["N", 0.0, 0.0, 0.4805], ["N", 0.1667, 0.3333, 0.4805], ["N", 0.3333, 0.6667, 0.4805], ["N", 0.3333, 0.1667, 0.4805], ["N", 0.5, 0.5, 0.4805], ["N", 0.6667, 0.8333, 0.4805], ["N", 0.5, 0.0, 0.4805], ["N", 0.6667, 0.3333, 0.4805], ["N", 0.8333, 0.6667, 0.4805], ["N", 0.8333, 0.1667, 0.4805], ["Ga", 0.0, 0.5, 0.4426], ["Ga", 0.1667, 0.8333, 0.4426], ["Ga", 0.0, 0.0, 0.4426], ["Ga", 0.1667, 0.3333, 0.4426], ["Ga", 0.3333, 0.6667, 0.4426], ["Ga", 0.3333, 0.1667, 0.4426], ["Ga", 0.5, 0.5, 0.4426], ["Ga", 0.6667, 0.8333, 0.4426], ["Ga", 0.5, 0.0, 0.4426], ["Ga", 0.6667, 0.3333, 0.4426], ["Ga", 0.8333, 0.6667, 0.4426], ["Ga", 0.8333, 0.1667, 0.4426], ["N", 0.1667, 0.6667, 0.4302], ["N", 0.3333, 1.0, 0.4302], ["N", 0.1667, 0.1667, 0.4302], ["N", 0.3333, 0.5, 0.4302], ["N", 0.5, 0.8333, 0.4302], ["N", 0.5, 0.3333, 0.4302], ["N", 0.6667, 0.6667, 0.4302], ["N", 0.8333, 1.0, 0.4302], ["N", 0.6667, 0.1667, 0.4302], ["N", 0.8333, 0.5, 0.4302], ["N", 0.0, 0.8333, 0.4302], ["N", 1.0, 0.3333, 0.4302], ["Ga", 0.1667, 0.6667, 0.3923], ["Ga", 0.3333, 1.0, 0.3923], ["Ga", 0.1667, 0.1667, 0.3923], ["Ga", 0.3333, 0.5, 0.3923], ["Ga", 0.5, 0.8333, 0.3923], ["Ga", 0.5, 0.3333, 0.3923], ["Ga", 0.6667, 0.6667, 0.3923], ["Ga", 0.8333, 1.0, 0.3923], ["Ga", 0.6667, 0.1667, 0.3923], ["Ga", 0.8333, 0.5, 0.3923], ["Ga", 0.0, 0.8333, 0.3923], ["Ga", 1.0, 0.3333, 0.3923], ["N", 0.0, 0.5, 0.3799], ["N", 0.1667, 0.8333, 0.3799], ["N", 0.0, 0.0, 0.3799], ["N", 0.1667, 0.3333, 0.3799], ["N", 0.3333, 0.6667, 0.3799], ["N", 0.3333, 0.1667, 0.3799], ["N", 0.5, 0.5, 0.3799], ["N", 0.6667, 0.8333, 0.3799], ["N", 0.5, 0.0, 0.3799], ["N", 0.6667, 0.3333, 0.3799], ["N", 0.8333, 0.6667, 0.3799], ["N", 0.8333, 0.1667, 0.3799], ["Ga", 0.0, 0.5, 0.3421], ["Ga", 0.1667, 0.8333, 0.3421], ["Ga", 0.0, 0.0, 0.3421], ["Ga", 0.1667, 0.3333, 0.3421], ["Ga", 0.3333, 0.6667, 0.3421], ["Ga", 0.3333, 0.1667, 0.3421], ["Ga", 0.5, 0.5, 0.3421], ["Ga", 0.6667, 0.8333, 0.3421], ["Ga", 0.5, 0.0, 0.3421], ["Ga", 0.6667, 0.3333, 0.3421], ["Ga", 0.8333, 0.6667, 0.3421], ["Ga", 0.8333, 0.1667, 0.3421], ["N", 0.1667, 0.6667, 0.3297], ["N", 0.3333, 1.0, 0.3297], ["N", 0.1667, 0.1667, 0.3297], ["N", 0.3333, 0.5, 0.3297], ["N", 0.5, 0.8333, 0.3297], ["N", 0.5, 0.3333, 0.3297], ["N", 0.6667, 0.6667, 0.3297], ["N", 0.8333, 1.0, 0.3297], ["N", 0.6667, 0.1667, 0.3297], ["N", 0.8333, 0.5, 0.3297], ["N", 0.0, 0.8333, 0.3297], ["N", 1.0, 0.3333, 0.3297], ["H", 0.3333, 1.0, 0.3099], ["H", 0.1667, 0.1667, 0.3099], ["H", 0.3333, 0.5, 0.3099], ["H", 0.5, 0.8333, 0.3099], ["H", 0.6667, 0.6667, 0.3099], ["H", 0.6667, 0.1667, 0.3099], ["H", 0.8333, 0.5, 0.3099], ["H", 0.0, 0.8333, 0.3099], ["H", 1.0, 0.3333, 0.3099], ["Ga", 0.9999, 0.5004, 0.001], ["Ga", 0.1701, 0.8411, 0.9989], ["Ga", 0.9935, 0.9964, 0.0001], ["Ga", 0.1655, 0.3326, 0.0001], ["Ga", 0.3297, 0.6647, 0.9981], ["Ga", 0.3333, 0.1672, 0.0011], ["Ga", 0.4976, 0.4997, 0.0005], ["Ga", 0.6675, 0.837, 0.9998], ["Ga", 0.4973, 0.9935, 0.0004], ["Ga", 0.6671, 0.3392, 0.9988], ["Ga", 0.8327, 0.6691, 0.0008], ["Ga", 0.84, 0.1704, 0.0015], ["N", 0.1666, 0.6721, 0.0113], ["N", 0.3359, 0.0029, 0.0127], ["N", 0.1623, 0.1635, 0.0119], ["N", 0.3319, 0.5001, 0.0125], ["N", 0.4977, 0.8273, 0.0126], ["N", 0.5001, 0.3339, 0.0128], ["N", 0.665, 0.6679, 0.012], ["N", 0.8318, 0.9994, 0.0138], ["N", 0.6668, 0.1682, 0.0101], ["N", 0.8341, 0.5027, 0.0124], ["N", 0.0011, 0.8339, 0.0125], ["N", 0.0039, 0.3373, 0.0138], ["Ga", 0.1673, 0.668, 0.0496], ["Ga", 0.3334, 0.0001, 0.0503], ["Ga", 0.1655, 0.1662, 0.05], ["Ga", 0.3331, 0.5005, 0.05], ["Ga", 0.4995, 0.8315, 0.0501], ["Ga", 0.5002, 0.3336, 0.0503], ["Ga", 0.6662, 0.6671, 0.05], ["Ga", 0.8331, 0.9993, 0.0508], ["Ga", 0.6664, 0.1671, 0.0495], ["Ga", 0.8335, 0.5005, 0.0502], ["Ga", 0.0006, 0.8335, 0.0501], ["Ga", 0.0012, 0.3341, 0.0509], ["N", 0.0, 0.5, 0.0627], ["N", 0.1667, 0.8333, 0.0627], ["N", 0.0, 0.0, 0.0627], ["N", 0.1667, 0.3333, 0.0627], ["N", 0.3333, 0.6667, 0.0627], ["N", 0.3333, 0.1667, 0.0627], ["N", 0.5, 0.5, 0.0627], ["N", 0.6667, 0.8333, 0.0627], ["N", 0.5, 0.0, 0.0627], ["N", 0.6667, 0.3333, 0.0627], ["N", 0.8333, 0.6667, 0.0627], ["N", 0.8333, 0.1667, 0.0627], ["Ga", 0.0, 0.5, 0.1006], ["Ga", 0.1667, 0.8333, 0.1006], ["Ga", 0.0, 0.0, 0.1006], ["Ga", 0.1667, 0.3333, 0.1006], ["Ga", 0.3333, 0.6667, 0.1006], ["Ga", 0.3333, 0.1667, 0.1006], ["Ga", 0.5, 0.5, 0.1006], ["Ga", 0.6667, 0.8333, 0.1006], ["Ga", 0.5, 0.0, 0.1006], ["Ga", 0.6667, 0.3333, 0.1006], ["Ga", 0.8333, 0.6667, 0.1006], ["Ga", 0.8333, 0.1667, 0.1006], ["N", 0.1667, 0.6667, 0.113], ["N", 0.3333, 1.0, 0.113], ["N", 0.1667, 0.1667, 0.113], ["N", 0.3333, 0.5, 0.113], ["N", 0.5, 0.8333, 0.113], ["N", 0.5, 0.3333, 0.113], ["N", 0.6667, 0.6667, 0.113], ["N", 0.8333, 1.0, 0.113], ["N", 0.6667, 0.1667, 0.113], ["N", 0.8333, 0.5, 0.113], ["N", 0.0, 0.8333, 0.113], ["N", 1.0, 0.3333, 0.113], ["Ga", 0.1667, 0.6667, 0.1508], ["Ga", 0.3333, 1.0, 0.1508], ["Ga", 0.1667, 0.1667, 0.1508], ["Ga", 0.3333, 0.5, 0.1508], ["Ga", 0.5, 0.8333, 0.1508], ["Ga", 0.5, 0.3333, 0.1508], ["Ga", 0.6667, 0.6667, 0.1508], ["Ga", 0.8333, 1.0, 0.1508], ["Ga", 0.6667, 0.1667, 0.1508], ["Ga", 0.8333, 0.5, 0.1508], ["Ga", 0.0, 0.8333, 0.1508], ["Ga", 1.0, 0.3333, 0.1508], ["N", 0.0, 0.5, 0.1632], ["N", 0.1667, 0.8333, 0.1632], ["N", 0.0, 0.0, 0.1632], ["N", 0.1667, 0.3333, 0.1632], ["N", 0.3333, 0.6667, 0.1632], ["N", 0.3333, 0.1667, 0.1632], ["N", 0.5, 0.5, 0.1632], ["N", 0.6667, 0.8333, 0.1632], ["N", 0.5, 0.0, 0.1632], ["N", 0.6667, 0.3333, 0.1632], ["N", 0.8333, 0.6667, 0.1632], ["N", 0.8333, 0.1667, 0.1632], ["Ga", 0.0, 0.5, 0.2011], ["Ga", 0.1667, 0.8333, 0.2011], ["Ga", 0.0, 0.0, 0.2011], ["Ga", 0.1667, 0.3333, 0.2011], ["Ga", 0.3333, 0.6667, 0.2011], ["Ga", 0.3333, 0.1667, 0.2011], ["Ga", 0.5, 0.5, 0.2011], ["Ga", 0.6667, 0.8333, 0.2011], ["Ga", 0.5, 0.0, 0.2011], ["Ga", 0.6667, 0.3333, 0.2011], ["Ga", 0.8333, 0.6667, 0.2011], ["Ga", 0.8333, 0.1667, 0.2011], ["N", 0.1667, 0.6667, 0.2135], ["N", 0.3333, 1.0, 0.2135], ["N", 0.1667, 0.1667, 0.2135], ["N", 0.3333, 0.5, 0.2135], ["N", 0.5, 0.8333, 0.2135], ["N", 0.5, 0.3333, 0.2135], ["N", 0.6667, 0.6667, 0.2135], ["N", 0.8333, 1.0, 0.2135], ["N", 0.6667, 0.1667, 0.2135], ["N", 0.8333, 0.5, 0.2135], ["N", 0.0, 0.8333, 0.2135], ["N", 1.0, 0.3333, 0.2135], ["H", 0.3333, 1.0, 0.2333], ["H", 0.1667, 0.1667, 0.2333], ["H", 0.3333, 0.5, 0.2333], ["H", 0.5, 0.8333, 0.2333], ["H", 0.6667, 0.6667, 0.2333], ["H", 0.6667, 0.1667, 0.2333], ["H", 0.8333, 0.5, 0.2333], ["H", 0.0, 0.8333, 0.2333], ["H", 1.0, 0.3333, 0.2333], ["Nb", 0.8355, 0.5853, 0.8454], ["Nb", 0.1551, 0.644, 0.8109], ["O", 0.1537, 0.8133, 0.8175], ["O", 0.0433, 0.5387, 0.7831], ["O", 0.5977, 0.6059, 0.6118], ["O", 0.9083, 0.169, 0.9692], ["O", 0.2098, 0.161, 0.9225], ["O", 0.2915, 0.8108, 0.7317], ["O", 0.8248, 0.5557, 0.9204], ["O", 0.6901, 0.4631, 0.8615], ["O", 0.4883, 0.4832, 0.9647], ["Nb", 0.5024, 0.9588, 0.9342], ["O", 0.1611, 0.0301, 0.8115], ["Nb", 0.547, 0.8857, 0.6592], ["O", 0.9348, 0.2899, 0.6867], ["O", 0.6892, 0.878, 0.9645], ["Nb", 0.8492, 0.4262, 0.7967], ["O", 0.8399, 0.2073, 0.5792], ["O", 0.6719, 0.8512, 0.5796], ["O", 0.6615, 0.9436, 0.9148], ["O", 0.9766, 0.6599, 0.8742], ["O", 0.6784, 0.3987, 0.965], ["Nb", 0.5721, 0.1621, 0.6387], ["O", 0.3238, 0.7544, 0.7888], ["O", 0.297, 0.4611, 0.9215], ["Nb", 0.7021, 0.8121, 0.8295], ["O", 0.7733, 0.5295, 0.807], ["B", 0.184, 0.9279, 0.8019], ["O", 0.4536, 0.4153, 0.5783], ["O", 0.9923, 0.4607, 0.966], ["O", 0.3904, 0.7407, 0.6782], ["O", 0.9228, 0.0502, 0.9147], ["Nb", 0.8247, 0.1349, 0.8244], ["O", 0.1687, 0.8481, 0.5792], ["O", 0.6606, 0.9711, 0.8318], ["Nb", 0.0126, 0.6889, 0.9082], ["O", 0.2928, 0.3166, 0.8328], ["O", 0.6824, 0.1128, 0.9448], ["B", 0.919, 0.8225, 0.9535], ["O", 0.5006, 0.375, 0.9226], ["O", 0.2147, 0.2184, 0.6085], ["O", 0.3288, 0.1808, 0.9653], ["O", 0.8657, 0.5736, 0.6231], ["O", 0.6465, 0.7988, 0.8712], ["O", 0.9783, 0.8294, 0.93], ["O", 0.0345, 0.2516, 0.8192], ["Nb", 0.6635, 0.5102, 0.9396], ["O", 0.5011, 0.0943, 0.7701], ["O", 0.0217, 0.3229, 0.9178], ["O", 0.0589, 0.4957, 0.5781], ["O", 0.7839, 0.2843, 0.8223], ["O", 0.8993, 0.9986, 0.8276], ["O", 0.161, 0.7049, 0.6203], ["B", 0.2973, 0.4682, 0.8955], ["O", 0.1514, 0.7814, 0.6829], ["Nb", 0.2104, 0.9933, 0.9336], ["Nb", 0.3756, 0.8911, 0.7636], ["O", 0.6782, 0.3813, 0.5785], ["O", 0.1118, 0.5125, 0.7027], ["O", 0.0372, 0.0686, 0.5783], ["Nb", 0.3503, 0.4936, 0.8454], ["O", 0.755, 0.3255, 0.7682], ["O", 0.1986, 0.3786, 0.8787], ["O", 0.2354, 0.9334, 0.7779], ["Nb", 0.3092, 0.8843, 0.6031], ["O", 0.0936, 0.1152, 0.8669], ["O", 0.3743, 0.069, 0.6178], ["O", 0.847, 0.3349, 0.6173], ["O", 0.1327, 0.3186, 0.5771], ["O", 0.4424, 0.9154, 0.9678], ["O", 0.651, 0.2585, 0.6732], ["O", 0.4329, 0.9225, 0.5759], ["O", 0.1902, 0.342, 0.964], ["O", 0.8265, 0.695, 0.9647], ["O", 0.8253, 0.7454, 0.8411], ["O", 0.8846, 0.1838, 0.8661], ["Nb", 0.5412, 0.7403, 0.6033], ["O", 0.019, 0.4951, 0.6612], ["Nb", 0.3353, 0.325, 0.9439], ["O", 0.813, 0.6652, 0.5776], ["O", 0.2763, 0.6137, 0.964], ["Nb", 0.7387, 0.1669, 0.6875], ["B", 0.1206, 0.1917, 0.5888], ["O", 0.4498, 0.9975, 0.6568], ["Nb", 0.714, 0.5299, 0.6016], ["O", 0.5224, 0.6094, 0.8339], ["B", 0.7779, 0.2283, 0.6], ["Nb", 0.1296, 0.4793, 0.9439], ["Nb", 0.6747, 0.1183, 0.7601], ["Nb", 0.2371, 0.7129, 0.699], ["O", 0.9857, 0.542, 0.8304], ["O", 0.7036, 0.0936, 0.65], ["O", 0.5524, 0.3289, 0.6251], ["Nb", 0.5698, 0.7534, 0.9024], ["O", 0.402, 0.0514, 0.9263], ["O", 0.2508, 0.5729, 0.8313], ["O", 0.6425, 0.6659, 0.9229], ["O", 0.3676, 0.1449, 0.5724], ["O", 0.1771, 0.8735, 0.9052], ["O", 0.4107, 0.5731, 0.8825], ["O", 0.7172, 0.1699, 0.7244], ["B", 0.0219, 0.4311, 0.6839], ["Nb", 0.1041, 0.1372, 0.8315], ["O", 0.5598, 0.9203, 0.7551], ["O", 0.1208, 0.4299, 0.6161], ["Nb", 0.0081, 0.1987, 0.8907], ["O", 0.7937, 0.1162, 0.7865], ["O", 0.6812, 0.7822, 0.797], ["Nb", 0.8081, 0.0359, 0.9445], ["O", 0.4162, 0.7826, 0.9162], ["O", 0.6502, 0.966, 0.6908], ["O", 0.3929, 0.6475, 0.5792], ["O", 0.1093, 0.6009, 0.9192], ["O", 0.6313, 0.8106, 0.6398], ["B", 0.105, 0.4163, 0.5903], ["O", 0.6367, 0.1399, 0.6057], ["Nb", 0.3986, 0.2591, 0.5998], ["O", 0.1785, 0.8867, 0.9638], ["O", 0.4364, 0.8223, 0.6209], ["O", 0.9604, 0.9516, 0.9645], ["Nb", 0.0137, 0.5238, 0.6259]]}, "definitions": "The barrier for holes is the channel's valence edge less the insulator's, and that for electrons is the insulator's conduction edge less the channel's. By our own rule, the glass's valence edge passes over one filled level for every 20 anions, which in oxides usually puts it 0.2 to 0.7 eV under the highest, and with nitrogen can put it further. Its conduction edge passes over up to as many empty levels that are spread over fewer than ten atoms.", "run_times": ["r²SCAN and HSE06 on the channel's crystal (4 atoms): 11 s on 16 vCPUs (Intel Xeon).", "melt, quench and vibrations of the glass with PET-MAD, 6 runs (99 atoms): 1,701 to 2,218 s each on 4 vCPUs (AMD EPYC).", "r²SCAN relaxation of the glass in the DFT code, 6 runs (99 atoms): 185 to 452 s each on 16 vCPUs (AMD EPYC, Intel Xeon).", "levels of the glass in the DFT code, once with HSE06 and twice with dielectric-dependent PBE0, 6 runs (99 atoms): 389 to 555 s each on 16 vCPUs (Intel Xeon).", "melt and quench of the insulator on the channel with PET-MAD, 10 runs (289 atoms): 1,001 to 1,635 s each on 16 vCPUs (AMD EPYC, Intel Xeon).", "r²SCAN relaxation of the stack in the DFT code, 10 runs (379 atoms): 459 to 835 s each on 16 vCPUs (AMD EPYC, Intel Xeon)."]}